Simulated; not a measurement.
{"material": "TiB₂ on AlN(000-1)", "family": "contacts to nitride semiconductors", "design": {"semiconductor": "AlN", "face": "(000-1)", "contact": "TiB2"}, "name": "TiB₂ on AlN(000-1)", "semiconductor": "AlN", "semiconductor_face": "(000-1)", "contact": "TiB2", "contact_structure": "AlB₂ type", "contact_space_group": "P6/mmm", "spin": "none, so any magnetic order is left out", "terminating_element": null, "segregated_element": null, "method": "Periodic cells of alternating semiconductor and contact, each with two interfaces and its own orientation of the contact, which takes the strain. The learned potential PET-MAD chose each cell's endings and arrangement. Our DFT code then relaxed all but the semiconductor's middle in r²SCAN (PAW, 480 eV). A barrier joins r²SCAN's Fermi level to the bulk's HSE06 band edges through the electrostatic potential in that middle, with spin–orbit coupling in the valence edge. It is the named face's, and the interface energy is the mean of that face's and the opposite one's. The interface energy is against the bulk semiconductor and the strained contact, whose strain energy is the learned potential's, at the chemical potentials given, which are in the middle of any range that is left free, and against the pure element for any added atoms. That with no reservoir has each cell at the potentials that favour it least, of those that the two crystals allow. A relaxation has settled once its forces are under 0.12 eV/Å and the next step promises under 0.03 eV, or once they are under 0.35 eV/Å and two steps have gained under 0.03 eV.", "check_against_measurements": {"summary": "This method failed its comparison with measurements on such contacts. Against published electron barriers of 13 contacts on GaN and AlN, it was 1.16 eV off (root mean square), though studies of n-type and p-type layers differ by more than that among themselves. Within one study, the difference between two contacts was 1.00 eV off, which is worse than the 0.42 eV of predicting none. AlGaN₂, BN, most compounds and interface energies are unchecked. That comparison came before the search was made to favour stoichiometric faces, and a rerun of most of its cases was still worse than predicting none. The calculated gaps of GaN and AlN are 3.15 and 5.61 eV, against a measured 3.43 (Liu et al., MRS Proceedings) and 6.02 (Physical Review B 82, 075208, 2010). So these values are this method's, and aren't known to be a real contact's.", "properties": {}}, "notes": ["with one cell, the barrier is that of the arrangement found, and another search could give a different one", "on this polar face the barrier is rough, as the potential's slope in the semiconductor's middle is followed in a straight line to the face", "every interface is clean and at 0 K; the search lets the outer 3 to 4 Å of each crystal mix, which for a reactive metal can take up most or all of the contact, as that may be only 11 Å thick", "the search is short and can miss the lowest arrangement, and the barriers have no image lowering or band bending", "the k-mesh is shifted to leave out the zone's centre, so states at a band's very edge aren't sampled; a negative barrier means that the Fermi level lies in the band, and its size is rough", "VASP supplied the band edges' small steps from the k-mesh to the true extrema, and the spin–orbit shift", "in choosing the cells, any more or less N than a stoichiometric face has was priced at whichever end of the semiconductor's range of chemical potentials favours it least", "the search could add or remove outer atoms, so the element that meets the contact needn't be the one that usually ends this face"], "electron_barrier_eV": 0.34, "hole_barrier_eV": 5.27, "hse06_band_gap_eV": 5.61, "interface_energy_J_per_m2": 2.5, "interface_energy_with_no_reservoir_J_per_m2": 4.12, "values_are": "means over the cells", "cells_without_a_result": 0, "barrier_standard_error_eV": 0.27, "barrier_standard_error_is": "from the 0.27 eV by which such a contact's cells usually scatter", "chemical_potentials_against_the_elements_eV": {"Al": -1.63, "N": -1.63, "Ti": -1.68, "B": -0.84}, "cells": [{"contact_face": "(0001)", "contact_strains_percent": [2.7, 2.7], "area_angstrom2": 25.1, "formula": "Al27B24N27Ti15", "electron_barrier_eV": 0.34, "hole_barrier_eV": 5.27, "interface_energy_J_per_m2": 2.5, "rough_electron_barrier_at_the_opposite_face_eV": 3.08, "k_mesh": [6, 6, 1], "largest_force_eV_per_angstrom": 0.065, "relaxation_settled": true, "thickest_mixed_layer_angstrom": 0.0, "contact_atoms": 39, "contact_atoms_over_3.6_angstrom_from_the_semiconductors": 30, "structure_from_the_learned_potential": {"lattice_angstrom": [[4.659, 2.69, 0.0], [-4.659, 2.69, 0.0], [-1.553, 0.896, 37.087]], "species": ["Ti", "Ti", "Ti", "B", "B", "B", "B", "B", "B", "Ti", "Ti", "Ti", "Al", "Al", "Al", "N", "N", "N", "Al", "Al", "Al", "N", "N", "N", "Al", "Al", "Al", "N", "N", "N", "Al", "Al", "Al", "N", "N", "N", "Al", "Al", "Al", "N", "N", "N", "Al", "Al", "Al", "N", "N", "N", "Al", "Al", "Al", "N", "N", "N", "Al", "Al", "Al", "N", "N", "N", "Al", "Al", "Al", "N", "N", "N", "Ti", "Ti", "Ti", "B", "B", "B", "B", "B", "B", "Ti", "Ti", "Ti", "B", "B", "B", "B", "B", "B", "Ti", "Ti", "Ti", "B", "B", "B", "B", "B", "B"], "cartesian_positions_angstrom": [[-3.107, 3.586, -15.549], [-1.554, 0.896, -15.549], [-0.001, 3.586, -15.549], [-0.001, 5.379, -13.966], [-1.554, 2.689, -13.966], [1.552, 2.689, -13.966], [3.105, 1.793, -13.933], [-0.0, 1.793, -13.933], [-3.106, 1.793, -13.933], [-0.0, 3.585, -12.387], [-3.106, 3.585, -12.387], [3.106, 3.585, -12.387], [1.555, 2.689, -10.221], [-1.551, 2.689, -10.221], [4.661, 2.689, -10.221], [3.107, 3.586, -9.664], [0.001, 3.586, -9.664], [1.554, 0.896, -9.664], [3.106, 3.587, -7.731], [0.0, 3.587, -7.731], [1.553, 0.897, -7.731], [-1.552, 2.69, -7.181], [1.554, 2.69, -7.181], [0.001, -0.0, -7.181], [-1.552, 2.69, -5.258], [0.001, -0.0, -5.257], [1.554, 2.689, -5.258], [1.553, 0.896, -4.693], [-1.553, 0.896, -4.693], [0.001, 3.586, -4.693], [1.553, 0.897, -2.781], [-1.553, 0.897, -2.781], [0.0, 3.586, -2.781], [-1.553, 2.69, -2.193], [0.0, 0.0, -2.193], [1.553, 2.69, -2.193], [-1.553, 2.69, -0.294], [0.0, 0.0, -0.294], [1.553, 2.69, -0.294], [1.553, 0.897, 0.294], [-1.553, 0.897, 0.294], [0.0, 3.586, 0.294], [1.553, 0.897, 2.193], [-1.553, 0.897, 2.193], [0.0, 3.586, 2.193], [-1.553, 2.69, 2.781], [0.0, 0.0, 2.781], [1.553, 2.69, 2.781], [-1.552, 2.69, 4.661], [0.001, 0.0, 4.661], [1.554, 2.69, 4.661], [1.553, 0.896, 5.293], [-1.553, 0.896, 5.293], [0.0, 3.586, 5.293], [-1.554, 0.897, 7.159], [1.552, 0.897, 7.159], [-0.001, 3.587, 7.159], [-0.0, 0.0, 7.804], [1.553, 2.69, 7.804], [-1.553, 2.69, 7.804], [-1.552, 2.691, 9.65], [0.001, 0.001, 9.65], [1.554, 2.691, 9.65], [-1.553, 0.897, 10.373], [1.553, 0.897, 10.373], [0.0, 3.586, 10.373], [-0.004, 1.792, 11.969], [3.102, 1.792, 11.969], [1.549, 4.481, 11.969], [4.655, 2.688, 13.495], [-1.557, 2.688, 13.495], [1.549, 2.688, 13.495], [-0.005, 3.584, 13.512], [1.548, 0.894, 13.512], [3.101, 3.584, 13.512], [3.102, 1.792, 15.092], [-0.003, 1.792, 15.092], [1.55, 4.482, 15.092], [4.656, 2.689, 16.716], [1.55, 2.689, 16.716], [-1.556, 2.689, 16.716], [3.103, 3.584, 16.714], [-0.003, 3.584, 16.714], [1.55, 0.895, 16.714], [-0.002, 1.792, 18.321], [1.551, 4.482, 18.321], [3.104, 1.792, 18.321], [4.657, 2.689, 19.931], [1.551, 2.689, 19.931], [-1.555, 2.689, 19.931], [3.104, 3.585, 19.927], [-0.002, 3.585, 19.927], [1.551, 0.895, 19.927]]}, "structure_relaxed_in_r2scan": {"lattice_angstrom": [[4.659, 2.69, 0.0], [-4.659, 2.69, 0.0], [-1.554, 0.895, 37.115]], "species": ["Ti", "Ti", "Ti", "B", "B", "B", "B", "B", "B", "Ti", "Ti", "Ti", "Al", "Al", "Al", "N", "N", "N", "Al", "Al", "Al", "N", "N", "N", "Al", "Al", "Al", "N", "N", "N", "Al", "Al", "Al", "N", "N", "N", "Al", "Al", "Al", "N", "N", "N", "Al", "Al", "Al", "N", "N", "N", "Al", "Al", "Al", "N", "N", "N", "Al", "Al", "Al", "N", "N", "N", "Al", "Al", "Al", "N", "N", "N", "Ti", "Ti", "Ti", "B", "B", "B", "B", "B", "B", "Ti", "Ti", "Ti", "B", "B", "B", "B", "B", "B", "Ti", "Ti", "Ti", "B", "B", "B", "B", "B", "B"], "cartesian_positions_angstrom": [[-3.106, 3.586, -15.692], [-1.553, 0.896, -15.692], [-0.0, 3.586, -15.692], [-0.0, 5.379, -14.077], [-1.553, 2.689, -14.077], [1.553, 2.689, -14.077], [3.106, 1.793, -14.061], [-0.0, 1.793, -14.061], [-3.106, 1.793, -14.061], [-0.0, 3.586, -12.542], [-3.106, 3.586, -12.542], [3.106, 3.586, -12.542], [1.553, 2.69, -10.294], [-1.553, 2.69, -10.294], [4.659, 2.69, -10.294], [3.106, 3.586, -9.667], [-0.0, 3.586, -9.667], [1.553, 0.897, -9.667], [3.106, 3.586, -7.776], [0.0, 3.586, -7.776], [1.553, 0.896, -7.776], [-1.553, 2.69, -7.17], [1.553, 2.69, -7.17], [-0.0, -0.0, -7.17], [-1.553, 2.69, -5.278], [0.0, -0.0, -5.278], [1.553, 2.69, -5.278], [1.553, 0.897, -4.671], [-1.553, 0.896, -4.671], [-0.0, 3.586, -4.671], [1.553, 0.897, -2.781], [-1.553, 0.897, -2.781], [0.0, 3.586, -2.781], [-1.553, 2.69, -2.193], [0.0, 0.0, -2.193], [1.553, 2.69, -2.193], [-1.553, 2.69, -0.294], [0.0, 0.0, -0.294], [1.553, 2.69, -0.294], [1.553, 0.897, 0.294], [-1.553, 0.897, 0.294], [0.0, 3.586, 0.294], [1.553, 0.897, 2.193], [-1.553, 0.897, 2.193], [0.0, 3.586, 2.193], [-1.553, 2.69, 2.781], [0.0, 0.0, 2.781], [1.553, 2.69, 2.781], [-1.553, 2.69, 4.674], [-0.0, -0.0, 4.674], [1.553, 2.69, 4.674], [1.553, 0.896, 5.281], [-1.553, 0.896, 5.281], [-0.0, 3.586, 5.281], [-1.553, 0.896, 7.173], [1.553, 0.896, 7.173], [-0.0, 3.586, 7.173], [-0.0, -0.0, 7.776], [1.553, 2.689, 7.776], [-1.553, 2.689, 7.776], [-1.554, 2.69, 9.664], [-0.0, -0.0, 9.664], [1.552, 2.69, 9.664], [-1.554, 0.897, 10.296], [1.552, 0.897, 10.296], [-0.0, 3.586, 10.296], [-0.001, 1.793, 11.951], [3.105, 1.793, 11.951], [1.552, 4.483, 11.951], [4.658, 2.691, 13.469], [-1.554, 2.691, 13.469], [1.552, 2.691, 13.469], [-0.001, 3.586, 13.464], [1.552, 0.896, 13.464], [3.105, 3.586, 13.464], [3.105, 1.793, 15.045], [-0.001, 1.793, 15.045], [1.552, 4.483, 15.045], [4.658, 2.689, 16.653], [1.552, 2.689, 16.653], [-1.554, 2.689, 16.653], [3.105, 3.584, 16.642], [-0.001, 3.584, 16.642], [1.552, 0.894, 16.642], [-0.001, 1.79, 18.24], [1.552, 4.48, 18.24], [3.105, 1.79, 18.24], [4.658, 2.688, 19.84], [1.552, 2.688, 19.84], [-1.554, 2.688, 19.84], [3.105, 3.583, 19.832], [-0.001, 3.583, 19.832], [1.552, 0.893, 19.832]]}}], "notes_on_the_results": {"notes": ["the search could add or remove atoms at the chemical potentials given, as if from a reservoir, and the interface energy includes what that gained; had the two crystals been their only source, with pure elements left over, the same cells would give 4.12 J/m², or less if those elements reacted in turn"]}, "run_times": ["structure search with the learned potential PET-MAD, 3 runs (93 to 210 atoms): 520 to 1,357 s each on 16 vCPUs (AMD EPYC).", "r²SCAN relaxation in our DFT code (93 atoms): 157 s on 16 vCPUs (Intel Xeon).", "r²SCAN single point in our DFT code (93 atoms): 289 s on 16 vCPUs (Intel Xeon)."]}